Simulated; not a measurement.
{"formula": "La2InSi2", "space_group": "Pbam", "property": "surface energy and work function", "of": {"face": "(1 0 0)", "termination": "half a plane of La, with Si at 0.58 Å beneath it as cut"}, "method": {"name": "r²SCAN on a slab", "program": "dft", "known_error": "In our r²SCAN tests, work functions were 0.2 eV too low on average and up to 0.7 (37 faces of 16 crystals), and five elements' mean surface energies within 21% of measurement; compounds' are untested."}, "notes": ["The surface stress is rough: in our test on one face of a metal, it went from 0.8 to 1.9 N/m with the mesh and the thickness.", "The cut leaves half of one plane on each side, and a face that ends in a whole plane can have very different values.", "The cut breaks 18.0 La–In (3.56 to 3.60 Å), 9.0 La–La (3.86 to 4.00 Å), 6.0 In–Si (3.06 to 3.14 Å) and 6.0 La–Si (3.13 Å) bonds per nm², for the two new faces together.", "The slab is bare and stoichiometric. A learned potential (PET-OMat) chose its cut and starting positions, from which r²SCAN relaxed it. A reconstruction may have been missed, and no other thickness was tried."], "caution": "The crystal's structure or ground state is in some doubt; see the notes after the results.", "structure": {"cell": {"a": 7.708, "b": 14.991, "c": 4.438}, "sites": [["La", "4g", 0.1136, 0.2172, 0], ["La", "4g", 0.2497, 0.9651, 0], ["In", "4h", 0.0651, 0.6249, 0.5], ["Si", "4h", 0.0503, 0.0752, 0.5], ["Si", "4h", 0.1746, 0.8158, 0.5]], "relaxed_in": "r²SCAN", "starting_structure": "a calculated one from the Materials Project", "slab": {"atoms": 40, "thickness_A": 15.4, "surface_cell": {"a": 4.44, "b": 14.99, "gamma": 90.0}}}, "values": {"surface_energy_J_per_m2": 0.88, "work_function_eV": 2.6, "tensile_surface_stress_averaged_over_directions_N_per_m": 0.3, "outer_atoms_move_out_from_slab_middle_A": {"La": -0.16}}, "ground_state": {"method": "r²SCAN", "program": "dft", "energy_above_hull_meV_per_atom": 0, "magnetic_order": "none"}, "notes_on_the_results": {"notes": ["The remaining notes are on the crystal's structure and ground state.", "Learned potentials relaxed some other structures of this formula and put them higher, and DFT didn't calculate them, so one may still be lower."]}, "run_times": {"this_property": ["The learned potential PET-OMat, first guess at the structure, which DFT may not use (20 atoms): 8 s on 4 vCPUs (Intel Xeon).", "The learned potential PET-OMat, screening and relaxations of candidate slabs, 3 runs (at most 112 atoms): from 37 s (1 face) to 3.1 min (15 faces) on 16 vCPUs, summing to 4.4 min.", "r²SCAN relaxation in a fixed cell, 3 runs (cell with vacuum): from 31 s (20 atoms, 45 k-points, 7 steps) to 1.7 min (40 atoms, 27 k-points, 6 steps) on 16 vCPUs (AMD EPYC), summing to 3.1 min.", "r²SCAN single point, 6 runs: from 29 s (20 atoms, 104 k-points, cell with vacuum) to 1.9 min (40 atoms, 52 k-points, cell with vacuum) on 16 vCPUs (AMD EPYC), summing to 5.9 min.", "Together these used 3.6 vCPU-hours.", "These runs were for 3 cuts of its faces together."]}}